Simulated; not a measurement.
{"formula": "MgS", "space_group": "F-43m", "property": "thermal expansion", "method": {"name": "the quasi-harmonic approximation to first order (Grüneisen's relation), by finite displacements in r²SCAN", "program": "The DFT code for the forces and stresses, with our own scripts for the phonons and their sums", "known_error": "In our test of r²SCAN on 31 insulators without moments, mostly simple and all bonded in three dimensions, the mean coefficient near 300 K was typically 9% from the measured one, and nine in ten were within 20%."}, "notes": ["The phonons are frozen waves at 6 special wavevectors, in supercells of up to 12 atoms, with the crystal pulled and pushed by up to 0.8%.", "The modes and the stiffness are kept as at 0 K, so above 300 K a real crystal's coefficient usually rises further than these do.", "The full quasi-harmonic approximation, which lets the crystal soften as it swells and here, as a simplification, takes each frequency as a straight line in the strain, tends to overshoot in insulators.", "The listed modes are at the volume of 0 K, and their Grüneisen parameters are for pressure from all sides. A single mode's is less sure than a group's, above all at a low frequency.", "Left out are defects, melting and other changes of phase, and any anharmonicity beyond the modes' shift with strain.", "A mean coefficient is over the directions, and at one temperature unless a range is named. The bulk moduli are Reuss's bound. Those at 0 and 300 K are the static lattice's at those temperatures' volumes, so they have only the softening that comes from swelling. The modes are grouped by frequency, and their Grüneisen parameters are weighted by heat capacity. Those, the thermal pressures and any compliances are at the volume of 0 K with zero-point motion, and the mean coefficient is the thermal pressure over three times the modulus there.", "Wavevectors q are in the reciprocal axes of the conventional cell.", "The remaining notes are on the crystal's structure and ground state.", "The gap in r²SCAN is typically 20 to 30% too narrow, by our tests."], "structure": {"cell": {"a": 5.663}, "sites": [["Mg", "4a", 0, 0, 0], ["S", "4c", 0.25, 0.25, 0.25]], "relaxed_in": "r²SCAN", "starting_structure": "a calculated one from the Open Quantum Materials Database"}, "values": {"mean_linear_expansion_at_300_K_1e-6_per_K": 5.5, "mean_linear_expansion_by_temperature_1e-6_per_K": {"100 K": 0.2, "200 K": 4.0, "300 K": 5.5, "400 K": 6.2, "500 K": 6.6, "700 K": 6.9, "1000 K": 7.0, "1300 K": 7.1}, "mean_linear_expansion_from_300_to_1000_K_1e-6_per_K": 6.7, "fully_quasi_harmonic_expansion_at_300_K_1e-6_per_K": 5.7, "mean_gruneisen_parameter_at_300_K": 0.61, "mean_frequency_by_third_of_the_modes_cm-1": {"lowest": 117, "middle": 280, "highest": 347}, "gruneisen_parameter_by_third_of_the_modes": {"lowest": -0.7, "middle": 1.3, "highest": 1.5}, "part_of_mean_expansion_by_third_of_the_modes_1e-6_per_K": {"lowest": -2.4, "middle": 3.7, "highest": 4.2}, "thermal_pressure_at_300_K_MPa_per_K": 0.98, "zero_point_swelling_percent_of_volume": 0.61, "volume_at_300_K_Å3_per_atom": 22.88, "density_at_300_K_g_per_cm3": 2.05, "static_bulk_modulus_GPa": 60, "bulk_modulus_at_0_K_GPa": 59, "bulk_modulus_at_300_K_GPa": 58, "heat_capacity_at_constant_pressure_at_300_K_J_per_K_mol_atoms": 21.9, "specific_heat_at_300_K_J_per_g_K": 0.778, "calculated_wavevectors": [{"at": "q = (1/6, 1/6, 1/6)", "percent_of_zone": 7.4, "modes_as_cm-1_and_gruneisen_parameter": [[47, -1.0], [47, -1.0], [118, 1.0], [332, 1.63], [332, 1.63], [417, 1.03]]}, {"at": "L", "percent_of_zone": 3.7, "modes_as_cm-1_and_gruneisen_parameter": [[88, -1.5], [88, -1.5], [281, 0.54], [329, 1.77], [329, 1.77], [340, 1.46]]}, {"at": "q = (1/2, 1/6, 1/6)", "percent_of_zone": 22.2, "modes_as_cm-1_and_gruneisen_parameter": [[96, -0.9], [106, -0.3], [192, 0.95], [329, 1.76], [331, 1.76], [391, 1.05]]}, {"at": "q = (1/2, 1/2, 1/6)", "percent_of_zone": 22.2, "modes_as_cm-1_and_gruneisen_parameter": [[93, -1.3], [136, -0.2], [240, 0.8], [328, 1.79], [333, 1.79], [356, 1.21]]}, {"at": "q = (5/6, 1/6, 1/6)", "percent_of_zone": 22.2, "modes_as_cm-1_and_gruneisen_parameter": [[125, -1.2], [153, -0.6], [260, 1.1], [327, 1.92], [330, 1.83], [349, 1.14]]}, {"at": "q = (5/6, 1/2, 1/6)", "percent_of_zone": 22.2, "modes_as_cm-1_and_gruneisen_parameter": [[131, -0.8], [169, -0.3], [262, 0.93], [319, 1.39], [329, 1.87], [340, 1.73]]}]}, "measured": ["Measured on MgS (Fm-3m): bulk modulus 78.9 GPa (powder, high-pressure equation of state).", "Measured on MgS (Fm-3m): bulk modulus 78.9 GPa.", "Measured on MgS (cubic, Fm-3m): density 2.68 g/cm³ (298 K).", "Measured on MgS (Fm-3m): density 2.68 g/cm³ (pycnometry).", "Measured on MgS (Fm-3m): heat capacity 45.58 J/(mol K), or 22.79 J/(K·mol of atoms) (298 K).", "Measured on MgS (Fm-3m): heat capacity 45.6 J/(mol K) (298 K).", "Measured on MgS (niningerite, Fm-3m): heat capacity 45.564 J/(mol K), or 22.782 J/(K·mol of atoms) (298 K).", "Measured on MgS (cubic, Fm-3m): linear thermal expansion coefficient 14.6 10⁻⁶/K.", "Measured on MgS (Fm-3m): volume 17.61 Å³/atom (diffraction)."], "ground_state": {"method": "r²SCAN", "program": "dft", "energy_above_hull_meV_per_atom": 31, "magnetic_order": "none"}, "notes_on_the_results": {"notes": ["As a check, a set that samples the zone more coarsely (5 special wavevectors, in supercells of up to 8 atoms) gives a mean coefficient of 5.6 × 10⁻⁶/K and a mean Grüneisen parameter of 0.62, both at 300 K. Both sets were chosen by the learned potentials PET-OMAD and PET-MAD, which give 5.2 and 5.3 × 10⁻⁶/K for the mean coefficient at 300 K, on structures that the potentials relaxed and DFT didn't.", "In the coarser set of wavevectors, the Grüneisen parameters of the groups of modes differ by up to 0.08, and their mean frequencies by up to 5%.", "Modes with a negative Grüneisen parameter, which stiffen as the crystal swells, take 2.5 × 10⁻⁶/K from the mean coefficient, which is 31% of what the rest adds. In the coarser set that share is 31%. They lie at 109 cm⁻¹ on average, with 53% of their kinetic energy on S.", "In DFT the crystal has no imaginary mode at the wavevectors that were calculated for these numbers, near the volume that zero-point motion gives it. It is stable throughout the zone in the learned potentials PET-OMAD, PET-MAD and PET-OMat, on structures that the potentials relaxed and DFT didn't.", "A separate calculation of its harmonic spectrum, by frozen waves, found no imaginary mode at its own wavevectors.", "The remaining notes are on the crystal's structure and ground state.", "The crystal lies 31 meV per atom above another structure of this formula, a measured one (COD 9008672) in space group Fm-3m."]}, "run_times": {"this_property": ["The learned potential PET-OMAD, relaxation, and quasi-harmonic phonons in supercells (2-atom unit cell): 32 s on 4 vCPUs (AMD EPYC).", "The learned potential PET-MAD, relaxation, and quasi-harmonic phonons in supercells (2-atom unit cell): 29 s on 4 vCPUs (AMD EPYC).", "The learned potential PET-OMat, relaxation, and quasi-harmonic phonons in supercells (2-atom unit cell): 21 s on 4 vCPUs (AMD EPYC).", "r²SCAN single point, 64 runs: from 4 s (2 atoms, 8×8×8 k-mesh) to 17 s (12 atoms, 48 k-points) on 4 vCPUs (AMD EPYC), summing to 12 min.", "Together these used 53 vCPU-minutes."]}}